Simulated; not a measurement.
{"formula": "NiGeAs", "space_group": "Pmn2_1", "property": "plasma frequency and Fermi velocity", "method": {"name": "r²SCAN", "program": "The DFT code and BoltzTraP2 26.3.1", "known_error": "In our tests on 28 metals, its plasma frequencies missed the measured ones by 13% in the median and were mostly too high, most of all in the magnets Fe and FeSn, at 1.7 and 2.6 times the measured."}, "notes": ["BoltzTraP2 interpolated the bands from 360 irreducible k-points. The sums over the Fermi surface are at 300 K, without spin–orbit coupling. The plasma frequency is Drude's, unscreened. All electrons are taken to have one mean free path λ, which isn't calculated. Correlations that make electrons heavier are left out."], "structure": {"cell": {"a": 2.995, "b": 5.266, "c": 5.946}, "sites": [["Ni", "2a", 0, 0.2416, 0], ["Ge", "2a", 0, 0.4352, 0.3637], ["As", "2a", 0, 0.0719, 0.6318]], "relaxed_in": "r²SCAN", "starting_structure": "a calculated one from the Alexandria database"}, "values": {"plasma_frequency_eV": 3.9, "rms_fermi_velocity_1e5_m_per_s": 7.15, "resistivity_times_mean_free_path_1e-16_ohm_m2": 23.9, "lowest_plasma_frequency_eV": 2.4, "highest_plasma_frequency_eV": 5.75, "resistivity_times_mean_free_path_along_best_axis_1e-16_ohm_m2": 11.4, "resistivity_times_mean_free_path_along_worst_axis_1e-16_ohm_m2": 59.3}, "ground_state": {"method": "r²SCAN", "program": "dft", "energy_above_hull_meV_per_atom": 37, "magnetic_order": "none"}, "notes_on_the_results": {"notes": ["The plasma frequency is 5.75 eV along a, 2.63 along b and 2.40 along c, with a root mean square of 3.90. On their own k-mesh, these sums have 0.18 states per eV and atom at the Fermi level.", "The resistivity times λ is 11.4 × 10⁻¹⁶ Ω m² along a, 47.7 along b and 59.3 along c, with a harmonic mean of 23.9."]}, "run_times": {"this_property": ["r²SCAN single point with band energies, 2 runs (6 atoms, 480 k-points): 41 s (bands at 150 k-points) and 73 s (bands at 320 k-points) on 4 vCPUs (Intel Xeon).", "r²SCAN single point with band energies (6 atoms, 480 k-points, bands at 360 k-points): 5 s on 16 vCPUs (AMD EPYC).", "BoltzTraP2, band interpolation and Boltzmann transport, 2 runs (6 atoms, 5 bands): 5 s (150 irreducible k-points) and 6 s (360 irreducible k-points) on 4 vCPUs (Intel Xeon).", "Together these used 9.7 vCPU-minutes."]}}